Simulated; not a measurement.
{"formula": "MgNb5Ru6", "space_group": "Immm", "property": "relaxed structure and formation energy", "method": {"name": "r²SCAN", "program": "dft", "known_error": "On alloys and other crystals with few anions or none in our tests, it missed measured formation enthalpies by 0.05 eV per atom and volumes by 1.5% on average. Its competing phases and elements may have used any of our builds. Put on one zero, their energies agreed within 0.13 meV per atom in nine of ten, but about one magnetic run in fifty ended in another state."}, "notes": ["The hull is built from a list of measured and predicted phases of these elements, in the same method. Most of those were relaxed by a learned potential and then loosely by DFT, which in a few left the potential's cell as it was.", "In our tests the cohesive energies of 22 transition metals missed by 0.4 eV per atom on average, and a compound carries its elements' errors in proportion.", "The states at the Fermi level are averaged over about 0.1 eV.", "A label such as Nb1 counts that element's sites, in the structure's order.", "The formation energy is relative to hcp Mg, bcc Nb and hcp Ru.", "Our list of phases has no other structure of this formula, so none was compared."], "values": {"formation_energy_eV_per_atom": -0.309, "energy_above_hull_meV_per_atom": 38, "cohesive_energy_eV_per_atom": 6.28, "band_gap_eV": 0.0, "states_at_fermi_level_per_eV_per_atom": 0.67, "unenhanced_sommerfeld_coefficient_mJ_per_K2_per_mol_of_atoms": 1.59, "density_g_per_cm3": 9.76, "volume_Å3_per_atom": 15.53, "magnetic_order": "none", "dimensions_of_bonding": 3, "is_polar": false, "nearest_neighbours_Å": {"Nb–Ru": 2.65, "Mg–Ru": 2.69}, "neighbours": {"Mg": "8 Ru (4 at 2.69 and 4 at 2.73 Å) and 6 Nb (4 at 3.11 and 2 at 3.20 Å)", "Nb1": "8 Ru at 2.77 Å, 4 Nb at 3.02 Å and 2 Mg at 3.20 Å", "Nb2": "8 Ru (2 at 2.65, 4 at 2.75 and 2 at 2.77 Å) and 6 Nb (2 at 3.02 and 4 at 3.21 Å)", "Nb3": "8 Ru (2 at 2.68, 2 at 2.70 and 4 at 2.71 Å), 2 Mg at 3.11 Å and 4 Nb at 3.21 Å", "Ru1": "6 Nb (2 at 2.65, 2 at 2.68 and 2 at 2.77 Å), 2 Mg at 2.69 Å and 5 Ru (1 at 3.08 and 4 at 3.15 Å)", "Ru2": "7 Nb at 2.70 to 2.77 Å, 1 Mg at 2.73 Å and 5 Ru (2 at 3.05, 1 at 3.13 and 2 at 3.15 Å)"}, "lowest_mixture_of_other_formulas": [{"formula": "MgNb3Ru4", "space_group": "I4/mmm", "share_of_atoms": 0.667, "formation_energy_eV_per_atom": -0.366, "structure_is_from": "Alexandria"}, {"formula": "NbRu", "space_group": "Immm", "share_of_atoms": 0.333, "formation_energy_eV_per_atom": -0.309, "structure_is_by_analogy": true}], "energy_above_that_mixture_meV_per_atom": 38}, "structure": {"cell": {"a": 4.417, "b": 6.409, "c": 13.165}, "sites": [["Mg", "2a", 0, 0, 0], ["Nb", "2d", 0.5, 0, 0.5], ["Nb", "4i", 0, 0, 0.3432], ["Nb", "4j", 0.5, 0, 0.1664], ["Ru", "4h", 0, 0.2597, 0.5], ["Ru", "8l", 0, 0.2445, 0.1702]], "relaxed_in": "r²SCAN", "before_relaxation": {"source": "a calculated one from the Alexandria database", "space_group": "C2/m", "cell": {"a": 14.288, "b": 6.214, "c": 4.493, "beta": 107.13}, "sites": [["Mg", "2a", 0, 0, 0], ["Nb", "2b", 0, 0.5, 0], ["Nb", "4i", 0.1659, 0, 0.6616], ["Nb", "4i", 0.3311, 0, 0.3367], ["Ru", "4h", 0, 0.2529, 0.5], ["Ru", "8j", 0.163, 0.251, 0.1562]]}}, "notes_on_the_results": {"notes": ["DFT reaches this structure both by itself and after a learned potential has taken the relaxation's first steps. No distortion of lower symmetry was looked for, except any that an order of spins or orbitals brings, so the crystal may be unstable against one.", "The crystal's relaxation began in space group C2/m with 12 atoms in the primitive cell, and ended within 0.03 Å of the higher symmetry of space group Immm.", "No lower state came from starting with parallel spins. The first, coarse run had moments, which died in the relaxation."]}, "run_times": {"relaxation_and_ground_state": ["The learned potential PET-MAD, first guess at the structure, which DFT may not use (12 atoms): 9 s on 4 vCPUs (Intel Xeon).", "r²SCAN single point, 6 runs (12 atoms): from 14 s (200 k-points, light settings) to 37 s (200 k-points, spin-polarised, light settings) on 4 vCPUs (AMD EPYC), summing to 2.5 min.", "r²SCAN relaxation, 6 runs (12 atoms): from 16 s (75 k-points, spin-polarised, 5 steps) to 82 s (192 k-points, spin-polarised, 13 steps) on 16 vCPUs (AMD EPYC), summing to 4.1 min.", "r²SCAN single point with band energies (12 atoms, 243 k-points, bands at 193 k-points): 18 s on 16 vCPUs (AMD EPYC).", "Together these used 81 vCPU-minutes."]}}